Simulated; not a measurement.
{"formula": "CaYAl3O7", "space_group": "Cmm2", "property": "electronic permittivity and Born charges", "method": {"name": "HSE06 perturbation theory, with the ions held, on the structure from r²SCAN", "program": "dft", "known_error": "In our tests of HSE06 on 19 crystals without moments, the electronic permittivity was typically 2% from the measured one, and at worst 35% too low."}, "notes": ["The indices and the reflectance, at normal incidence, hold well below the gap and above the vibrations, and the polarisability is by Clausius and Mossotti's relation. A single permittivity is a mean over directions, and the single index and the reflectance follow from the mean electronic permittivity. The principal indices are listed lowest first, and the birefringence is their spread.", "Tensors have x along a and y in the plane of a and b, and a Born tensor is that of the atom at its site's listed position, with a row for each direction of the field. An element's sites are numbered in the structure's order.", "The structure's stability wasn't tested in HSE06.", "The remaining notes are on the crystal's structure and ground state.", "The gap in r²SCAN is typically 20 to 30% too narrow, by our tests."], "values": {"electronic_permittivity": 2.97, "refractive_index": 1.72, "principal_refractive_indices": [1.713, 1.716, 1.74], "birefringence": 0.027, "reflectance_below_the_gap": 0.07, "electronic_polarisability_Å3_per_formula_unit": 14.1, "electronic_permittivity_tensor": [[3.03, 0, 0], [0, 2.93, 0], [0, 0, 2.95]], "born_charges_e": [{"site": "Ca", "mean": 2.44, "tensor": [[2.37, 0, 0], [0, 2.65, -0.17], [0, -0.18, 2.29]]}, {"site": "Y", "mean": 3.64, "tensor": [[4.18, 0, -0.11], [0, 3.14, 0], [-0.05, 0, 3.62]]}, {"site": "Al1", "mean": 2.63, "tensor": [[2.57, -0.25, 0], [-0.16, 2.93, 0], [0, 0, 2.39]]}, {"site": "Al2", "mean": 2.45, "tensor": [[2.47, 0, 0.06], [0, 2.31, 0], [-0.04, 0, 2.58]]}, {"site": "Al3", "mean": 2.43, "tensor": [[2.42, 0, 0], [0, 2.24, -0.16], [0, 0.04, 2.63]]}, {"site": "O1", "mean": -1.94, "tensor": [[-2.42, 0, 0], [0, -1.57, 0], [0, 0, -1.84]]}, {"site": "O2", "mean": -2.01, "tensor": [[-1.84, 0, 0], [0, -2.06, 0], [0, 0, -2.12]]}, {"site": "O3", "mean": -2.03, "tensor": [[-2.27, 0, -0.24], [0, -1.62, 0], [-0.27, 0, -2.19]]}, {"site": "O4", "mean": -2.0, "tensor": [[-1.97, 0, 0], [0, -1.9, 0.2], [0, 0.23, -2.14]]}, {"site": "O5", "mean": -1.87, "tensor": [[-2.02, 0.17, 0.17], [0.16, -1.84, 0.02], [0.2, -0.05, -1.75]]}, {"site": "O6", "mean": -1.92, "tensor": [[-1.79, 0.03, 0.23], [0.03, -2.13, -0.32], [0.21, -0.33, -1.85]]}]}, "structure": {"cell": {"a": 10.866, "b": 10.878, "c": 5.042}, "sites": [["Ca", "4e", 0, 0.1599, 0], ["Y", "4d", 0.3391, 0, 0.0316], ["Al", "4c", 0.25, 0.25, 0.516], ["Al", "4d", 0.146, 0, 0.4729], ["Al", "4e", 0, 0.3562, 0.5596], ["O", "2a", 0, 0, 0.3347], ["O", "2b", 0, 0.5, 0.7177], ["O", "4d", 0.1529, 0, 0.8146], ["O", "4e", 0, 0.3688, 0.2163], ["O", "8f", 0.1248, 0.2863, 0.7169], ["O", "8f", 0.2214, 0.1225, 0.3118]], "relaxed_in": "r²SCAN", "starting_structure": "a calculated one from the Alexandria database"}, "ground_state": {"method": "r²SCAN", "program": "dft", "energy_above_hull_meV_per_atom": 34, "magnetic_order": "none"}, "run_times": {"this_property": ["HSE06 single point (24 atoms, 8 k-points): 12 s on 16 vCPUs (Intel Xeon).", "HSE06 DFPT permittivity and Born charges with their ground state (24 atoms, 8 k-points, further k-points of its own for the field's response): 79 s on 16 vCPUs (Intel Xeon).", "Together these used 24 vCPU-minutes."]}}